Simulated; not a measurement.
{"formula": "CaCu2Al10", "space_group": "Fmmm", "property": "orbital make-up of the electronic states", "method": {"name": "r²SCAN, with Löwdin's projections of the states", "program": "our DFT code", "known_error": "In our tests on 61 crystals, our DFT code and VASP agreed within 0.05 eV on a centre and 1 point on a share nine times in ten, but another choice of orbitals often changes a share by 10 to 60% of itself, and typically moves a centre by 0.1 eV, or by 0.3 for an early metal's d and 0.7 for a metal's p."}, "notes": ["Our DFT code projects the states on free atoms' orbitals, made orthogonal by Löwdin's method, and our own script averages over energy, so counts and shares are approximate.", "A shell's centre is the mean energy of the middle 80% of its filled states, over all its element's atoms, and its marks are the means around their 10% and 90% points. Its count includes its share of the bonds, so a formally empty shell has one too.", "Energies are from the Fermi level, and states are counted down to −12 eV, or −17 for Al 3p. A shell may have gaps between its marks, so its centre is a mean and needn't be a level. Weight in a distant band can pull a mark far out, and the centre too.", "Densities of states are of both spins, and are converged to about 5%, except beside narrow peaks and in dips. Those at the Fermi level are averaged over about 0.1 eV, so beside a steep edge they take in its tail.", "The rest of the states lies in shells that aren't named, such as most elements' outer s, or in no orbital, as between the atoms. Most metals' empty p shells aren't projected on, so their neighbours' counts and shares take in part of that weight.", "The empty d shell of Ca is projected on for the shares, and not for the counts.", "The d shell of Ca is wide enough to take in part of the neighbours' states, so its weight at the Fermi level can be too high."], "values": {"filled_shells": {"Cu 3d": {"electrons_per_atom": 9.7, "centre_eV": -4.2, "lower_mark_eV": -5.3, "upper_mark_eV": -3.1}, "Al 3p": {"electrons_per_atom": 2.3, "centre_eV": -4.2, "lower_mark_eV": -8.6, "upper_mark_eV": -0.9}}, "states_at_the_fermi_level_per_eV_per_atom": 0.33, "mean_states_per_eV_per_atom_in_ranges_from_the_fermi_level": {"−1.5 to 0 eV": 0.32, "−0.3 to 0 eV": 0.33, "0 to 0.3 eV": 0.33, "0 to 1.5 eV": 0.4}, "shares_at_the_fermi_level_percent": {"Al 3p": 56, "Ca 3d": 6, "Cu 3d": 4, "the rest": 34}, "states_at_the_fermi_level_per_eV_per_atom_of_its_element": {"Ca 3d": 0.26, "Cu 3d": 0.083, "Al 3p": 0.24}}, "structure": {"cell": {"a": 5.128, "b": 12.428, "c": 13.484}, "sites": [["Ca", "4a", 0, 0, 0], ["Cu", "8d", 0.25, 0, 0.25], ["Al", "8e", 0.25, 0.25, 0], ["Al", "16m", 0, 0.1086, 0.3806], ["Al", "16m", 0, 0.1722, 0.18]], "relaxed_in": "r²SCAN", "starting_structure": "a calculated one from the Alexandria database"}, "ground_state": {"method": "r²SCAN", "program": "our DFT code", "energy_above_hull_meV_per_atom": 54, "magnetic_order": "none"}, "notes_on_the_results": {"notes": ["Within 1.5 eV of the Fermi level the density of states, per eV and atom and averaged over about 0.1 eV, is highest (0.43) at +1.25 eV. Within 1.5 eV of the Fermi level it is lowest (0.24) at −1.20 eV."]}, "run_times": {"this_property": ["Our DFT code, r²SCAN single point with density of states, 2 runs (13 atoms, 8×8×8 k-mesh, 15×15×15 k-mesh for the density of states): 37 to 40 s each on 16 vCPUs (AMD EPYC).", "Of these, the runs added for the analysis of the shells (methods run: r²SCAN) used 9.9 vCPU-minutes.", "Of these, the runs added for the analysis of the Fermi level (methods run: r²SCAN) used 11 vCPU-minutes.", "A calculation may also rest on runs that weren't added for it."]}}